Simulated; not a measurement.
{"material": "amorphous Si₄₂Al₂₃Ba₂₃Sr₁₂ oxynitride with 44% N", "nominal_atomic_percent": {"Al": 10.19, "Ba": 10.19, "N": 24.52, "O": 31.2, "Si": 18.6, "Sr": 5.31}, "how_its_cells_were_made": "The learned potential PET-MAD-S 1.6 cooled 6 melts of about 98 atoms (starting temperature 3500 to 4500 K) at 78 to 99 K/ps, with its pressure corrected to DFT's, to 45% of their starting temperature, and then to 300 K in a few ps. VASP, in r²SCAN+rVV10 without spin, then relaxed each glass's atoms and volume at 0 K. Springs kept the hot anions from pairing. So fast a quench leaves more disorder than a real glass has, and the composition may really crystallise or unmix.", "cell": "Number 4 of 6. One cell's values scatter about the glass's.", "atoms_in_the_cell": {"Al": 10, "Ba": 10, "N": 24, "O": 32, "Si": 19, "Sr": 5}, "structure": {"method": "A learned potential's quench, last relaxed in r²SCAN+rVV10 by our DFT code.", "cubic_cell_side_angstrom": 11.387, "positions_angstrom": {"Al": [[4.87, 2.87, 2.62], [4.08, 7.57, 10.84], [6.98, 1.31, 4.95], [5.71, 4.79, 11.29], [0.2, 10.34, 0.41], [9.78, 4.47, 7.91], [7.98, 1.85, 7.58], [8.27, 10.5, 0.46], [6.77, 11.08, 3.08], [8.17, 3.54, 10.16]], "Ba": [[10.21, 8.77, 9.0], [3.78, 10.87, 0.93], [11.39, 5.86, 5.22], [2.57, 5.14, 1.53], [2.75, 4.78, 8.73], [9.77, 6.75, 1.47], [0.42, 2.05, 2.97], [2.59, 9.18, 8.3], [3.86, 11.33, 5.24], [1.11, 2.06, 7.45]], "N": [[7.63, 8.74, 0.77], [7.2, 6.74, 2.59], [7.17, 10.91, 4.99], [5.83, 4.42, 1.8], [8.45, 8.94, 3.58], [6.19, 6.23, 6.14], [0.96, 0.51, 0.81], [5.79, 9.46, 2.66], [5.56, 6.67, 0.25], [6.45, 1.29, 8.39], [10.34, 1.24, 5.19], [8.13, 0.12, 1.95], [5.95, 1.51, 3.46], [3.74, 2.17, 1.37], [8.63, 6.05, 7.93], [9.79, 9.88, 5.75], [7.86, 2.56, 5.87], [4.78, 1.15, 10.25], [0.37, 10.86, 7.0], [11.24, 4.43, 9.0], [4.44, 6.83, 2.86], [7.47, 8.44, 6.39], [0.7, 9.08, 1.82], [4.28, 4.01, 10.62]], "O": [[4.87, 8.39, 7.45], [9.54, 3.7, 11.22], [2.35, 4.35, 6.05], [7.16, 2.37, 10.93], [9.38, 6.72, 10.44], [11.21, 1.9, 10.01], [3.16, 7.07, 9.52], [1.49, 4.14, 3.65], [7.16, 7.71, 9.61], [3.14, 9.34, 3.27], [9.42, 3.41, 3.77], [7.26, 5.05, 10.21], [0.67, 3.36, 0.31], [9.14, 0.5, 7.6], [4.26, 11.17, 7.82], [0.85, 9.65, 4.49], [2.27, 1.89, 4.86], [4.82, 8.44, 4.98], [0.76, 6.64, 0.44], [8.65, 3.2, 8.55], [4.06, 3.77, 4.03], [1.6, 7.19, 3.69], [10.26, 3.73, 6.36], [7.28, 11.14, 10.48], [9.93, 10.18, 11.33], [5.2, 8.99, 10.61], [8.86, 6.17, 5.3], [0.98, 9.16, 10.64], [2.98, 8.13, 0.67], [2.41, 2.02, 10.31], [0.51, 8.1, 6.7], [3.78, 2.36, 7.75]], "Si": [[1.04, 1.77, 11.14], [3.89, 2.45, 11.1], [4.59, 8.45, 3.32], [1.55, 8.73, 3.29], [1.36, 8.11, 0.5], [7.28, 8.43, 2.48], [10.19, 0.07, 6.42], [5.75, 6.17, 2.01], [6.49, 1.12, 10.11], [8.17, 9.49, 5.17], [10.97, 3.55, 10.38], [2.57, 3.47, 4.69], [0.1, 9.49, 6.0], [4.67, 1.25, 8.44], [7.87, 6.65, 6.47], [6.5, 8.08, 11.11], [8.13, 6.36, 9.52], [5.79, 7.88, 6.25], [9.49, 2.72, 5.26]], "Sr": [[10.1, 10.61, 3.2], [6.41, 9.96, 8.35], [8.05, 2.51, 1.83], [7.18, 4.77, 4.32], [3.76, 6.09, 5.1]]}}, "density": {"method": "The volume that VASP's r²SCAN+rVV10 gave after the learned potential's quench.", "known_error": "It was 4% from the measured density (root mean square) in 45 oxide glasses and dense films.", "g_per_cm3": 3.89}, "thermal_conductivity": {"method": "Calculated by the harmonic theory of Allen and Feldman, in r²SCAN+rVV10 without spin, by our plane-wave PAW DFT code. That relaxed the cell's atoms again at its volume, to 0.003 eV/Å, and found its force constants by perturbation theory, at 500 eV and Γ. They were interpolated to 4×4×4 wavevectors, with the long-ranged forces of the Born charges. A mode's diffusivity sums its couplings to the others by the heat flux, and we gave that sum's delta function a Gaussian's standard deviation of 1.3 meV, which is four spacings of the lower half of the modes. The modes have Bose–Einstein statistics, and the structure is frozen at every temperature. Anharmonicity, the long free paths of sound waves, any electrons' heat and a film's interfaces are left out.", "known_error": "It usually reads low, and it failed its check on films. For about 55 bulk oxide glasses at room temperature, it gave a median 0.8 of the measured value, and 0.65 to 1.1 for eight in ten. About a quarter of those were measured as diffusivities, which we multiplied by our own heat capacities. For 19 oxide and nitride films the median was 0.8 too, but that range was 0.5 to 1.6, and it predicted the changes between one laboratory's films no better than assuming none. In–Zn and In–Ga–Zn oxides read 0.45 to 0.75, and no oxide of Hf or Zr could be checked. Other temperatures are nearly unchecked, and the cold values can be much lower still, as Si₃N₄'s was at 100 K.", "at_300_k_w_per_m_k": 0.623, "along_x_y_and_z_at_300_k_w_per_m_k": [0.653, 0.603, 0.611], "by_temperature_w_per_m_k": {"100 K": 0.313, "150 K": 0.432, "200 K": 0.516, "250 K": 0.577, "300 K": 0.623, "400 K": 0.684, "500 K": 0.721, "600 K": 0.745}}, "dielectric_response": {"method": "Perturbation theory in r²SCAN+rVV10 by our DFT code, on a shifted 2×2×2 mesh, with the ions' part from the harmonic modes at Γ. One soft mode can dominate that part in a cell.", "known_error": "These weren't themselves checked against measurements. In 356 oxide cells both constants were a median 2% above those of a method in VASP, whose static constant erred by about 25% against measured oxides. That one was 1.6 to 1.8 times too high for five of nine films with much La or Zr, and only 0.4 to 0.6 of the four highest measured constants, those of Nb₂O₅, SrTa₂O₆, LaLuO₃ and a bismuth borate.", "electronic_dielectric_constant": 3.38, "static_dielectric_constant": 11.1, "mean_born_charges_e": {"Al": 2.48, "Ba": 2.72, "N": -2.31, "O": -1.99, "Si": 2.91, "Sr": 2.39}}, "run_times": ["r²SCAN+rVV10 relaxation, perturbation theory with a field and Allen–Feldman sums in our DFT code (100 atoms): 484 s on 16 vCPUs (AMD EPYC)."]}